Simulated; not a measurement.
{"formula": "SrRhRuO6", "space_group": "P312", "property": "piezoelectric response", "method": {"name": "PBEsol+U (U = 3.5 eV on Rh and 3.5 eV on Ru), from the Berry phases and stresses of strained cells, the Born charges and the vibrations at Γ, at 0 K, in its magnetic order", "program": "dft", "known_error": "In our tests of r²SCAN on three crystals like wurtzite, d₃₃ was 2 to 20% from the measured one, and a soft crystal's coefficients, or those whose electrons' and atoms' parts largely cancel, can be much further off; none of those tests was on a magnet or was in PBEsol+U."}, "notes": ["The coefficients are the independent ones of one domain, in Voigt's notation, with x along a and y in the plane of a and b. e is for a held strain, and d for a free crystal. Both change sign in the inverted crystal.", "The remaining notes are on the crystal's structure and ground state.", "The ground state leaves out spin–orbit coupling, which is strong on Rh and Ru, and can change or remove the moments, and with them the order and any gap.", "r²SCAN can choose the wrong magnetic order, or give one to a crystal that really has none."], "caution": "Some of these results are doubtful; see the notes after them.", "structure": {"cell": {"a": 5.214, "c": 5.233}, "sites": [["Sr", "1a", 0, 0, 0], ["Rh", "1d", "1/3", "2/3", 0.5], ["Ru", "1f", "2/3", "1/3", 0.5], ["O", "6l", 0.3868, 0.0049, 0.2975]], "relaxed_in": "r²SCAN", "starting_structure": "a calculated one from the Alexandria database"}, "values": {"largest_longitudinal_e_C_per_m2": 0.34, "largest_longitudinal_d_pC_per_N": 3.9, "largest_shear_d_pC_per_N": 7.9, "size_of_hydrostatic_d_pC_per_N": 0.0, "largest_longitudinal_g_mV_m_per_N": 12.7, "largest_thickness_coupling_k2_percent": 0.2, "largest_shear_thickness_coupling_k2_percent": 0.9, "largest_clamped_film_e31f_C_per_m2": 0.56, "largest_harvesting_figure_GPa": 1.0, "e_C_per_m2": {"e14": 0.1, "e22": 0.34}, "d_pC_per_N": {"d14": 0.0, "d22": 3.9}, "elastic_constants_GPa": {"C11": 212, "C12": 125, "C13": 58.6, "C33": 93.6, "C44": 35.9, "C15": 13.1}}, "ground_state": {"method": "r²SCAN", "program": "dft", "energy_above_hull_meV_per_atom": 28, "magnetic_order": "antiferromagnetic"}, "notes_on_the_results": {"notes": ["For one entry of the Born tensor of the site Rh, PBEsol+U, on its own structure, gives 6.18 e and HSE06 gives 8.28 e. So large a difference is rare in our runs, and either calculation's Born charges may be far off, as may any figure that rests on them.", "In r²SCAN the gap is under 0.3 eV, so the crystal was relaxed again in PBEsol+U, with a U of 3.5 eV on Rh and 3.5 eV on Ru. These results are for that crystal, and the structure that is given is the one from which it began. The new cell is 1.2% smaller, and its gap on the k-mesh is 0.28 eV. Part of any difference from a crystal whose values are in another functional is then the functional's.", "The longitudinal e is largest in size along the lattice's [1 −1 0], at +0.34 C/m². Of that, +0.25 comes from the electrons with the atoms held, and +0.09 from the atoms' shifts, to which the vibration at 539 cm⁻¹ (87% O and 10% Rh, by kinetic energy) gives +0.44.", "A plate's most nearly longitudinal thickness vibration has a coupling k² of up to 0.2%, with the plate's normal along the lattice's [1 −1 0]. Along it, the static permittivity with the cell held is 34.6, and the stiffness against stretching is 212 GPa. A shear thickness vibration's k² is up to 0.9%, with the normal along a. Its motion is along (x, y, z) = (0.00, 1.00, 0.00), with an e of 0.34 C/m² in size and a stiffness at zero field of 43.5 GPa. The static permittivity along that normal is 34.6.", "In a film that its substrate holds in the plane, the transverse coefficient e₃₁,f, which is the charge on its faces for a stretch in the plane, is up to 0.56 C/m² in size, with the film's normal along the lattice's [1 −1 0]. With that normal, e₃₁,f is −0.56 C/m² for a stretch along (x, y, z) = (0.49, 0.85, −0.17), against −0.08 for one across that. Of the −0.56, −0.44 comes from the electrons with the atoms held, and −0.12 from the atoms' shifts, to which the vibration at 539 cm⁻¹ (87% O and 10% Rh, by kinetic energy) gives −0.48. The harvesting figure e₃₁,f²/ε is up to 1.0 GPa, with the normal along the lattice's [1 −1 0], where the film's relative permittivity is 34.7.", "In size, the largest longitudinal d is 3.9 pC/N, along the lattice's [1 −1 0]. The largest voltage coefficient g of a plate with electrodes on its faces, which is d over the free crystal's permittivity, both along its normal, is 12.7 mV m/N, along the lattice's [1 −1 0]. The largest shear coefficient of any cut is 7.9 pC/N in size, with the field along a, and the shear in a plane that contains the field. The crystal isn't polar, so an equal pressure on all sides gives no polarisation.", "The remaining notes are on the crystal's structure and ground state.", "Without a U, the gap in r²SCAN of a compound with moments on an open d shell can be several times too narrow."]}, "run_times": {"this_property": ["PBEsol+U single point, 18 runs (18 atoms, spin-polarised): from 6 s (32 k-points, light settings) to 28 s (256 k-points) on 4 vCPUs (AMD EPYC), summing to 4.8 min.", "PBEsol+U search for the lowest filling of the orbitals, 2 runs (18 atoms, 12 k-points, spin-polarised, light settings): 6 to 7 s each on 4 vCPUs (AMD EPYC).", "PBEsol+U relaxation (18 atoms, 75 k-points, spin-polarised, 6 steps): 9 s on 16 vCPUs (AMD EPYC).", "PBEsol+U single point with band energies, 3 runs (18 atoms, 196 k-points, spin-polarised): from 11 s (bands at 16 k-points) to 22 s (bands at 87 k-points) on 16 vCPUs (AMD EPYC), summing to 50 s.", "PBEsol+U DFPT Γ-point phonons, permittivity and Born charges with their ground state (18 atoms, 196 k-points, 500-point k-mesh for the density and further k-points of its own for the field's response, spin-polarised): 2.2 min on 32 vCPUs (AMD EPYC).", "PBEsol+U single point with Berry-phase polarisation, 5 runs (18 atoms, 405 k-points, spin-polarised): 17 to 35 s each on 16 vCPUs (AMD EPYC), summing to 2.3 min.", "Together these used 2.4 vCPU-hours."]}}